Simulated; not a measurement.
{"formula": "GdNiZn", "space_group": "P-62m", "property": "surface energy and work function", "of": {"face": "(1 1 -2 1)", "terminations": ["NiZn, with Gd at 0.49 Å beneath it as cut", "2 Ni, with 2 Gd at 0.23 Å beneath it as cut"]}, "method": {"name": "r²SCAN on a slab", "program": "dft", "known_error": "In our r²SCAN tests on four faces of Fe and Ni, work functions were 0.25 to 1.0 eV too low, and Fe's mean surface energy matched measurement; other magnets' are untested."}, "notes": ["Those differ slightly, which adds to the error of any difference between the runs, and can by itself fail a check.", "The slab was started in the crystal's magnetic order, and no other was tried at the face.", "The surface stress is rough: in our test on one face of a metal, it went from 0.8 to 1.9 N/m with the mesh and the thickness.", "The moments are sizes, for each element's outermost atoms, however deep those lie. Each is within a sphere whose radius is about 0.4 of its atom's shortest bond, so a change in that bond at the face changes the value by that alone.", "The slab's two sides differ, so its energy and stress are their means, and any pair of numbers is in the order of the terminations.", "The slab is bare and stoichiometric. A learned potential (PET-OMat, with Tb for Gd) chose its cut and starting positions, from which r²SCAN relaxed it, with its middle held. A reconstruction may have been missed, and no other thickness was tried.", "The remaining notes are on the crystal's structure and ground state.", "r²SCAN can choose the wrong magnetic order in a metal."], "caution": "The crystal's structure or ground state is in some doubt; see the notes after the results.", "structure": {"cell": {"a": 7.026, "c": 3.762}, "sites": [["Gd", "3f", 0.4125, 0, 0], ["Ni", "1a", 0, 0, 0], ["Ni", "2d", "1/3", "2/3", 0.5], ["Zn", "3g", 0.7632, 0, 0.5]], "relaxed_in": "r²SCAN", "starting_structure": "a calculated one from the Open Quantum Materials Database", "slab": {"atoms": 54, "thickness_A": 15.4, "surface_cell": {"a": 7.98, "b": 7.98, "gamma": 80.3}}}, "values": {"mean_surface_energy_J_per_m2": 1.21, "work_function_eV": [3.67, 3.2], "mean_tensile_surface_stress_averaged_over_directions_N_per_m": 0.9, "outer_atoms_move_out_from_slab_middle_A": [{"Zn": -0.22, "Ni": -0.23}, {"Ni": -0.29}], "moment_within_spheres_of_topmost_atoms_μB": [{"Gd": 7.14}, {"Gd": 7.11}], "their_moment_within_spheres_in_the_crystal_μB": [{"Gd": 7.07}, {"Gd": 7.09}]}, "ground_state": {"method": "r²SCAN", "program": "dft", "energy_above_hull_meV_per_atom": 6, "magnetic_order": "antiferromagnetic", "kind_of_order_is_decided_in_this_method": false}, "notes_on_the_results": {"notes": ["The cut breaks 14.4 Gd–Zn (3.10 to 3.15 Å), 11.2 Gd–Ni (2.83 to 2.89 Å), 9.6 Gd–Gd (3.66 to 3.76 Å), 8.0 Ni–Zn (2.51 to 2.74 Å) and 3.2 Zn–Zn (2.88 Å) bonds per nm², for the two new faces together.", "The remaining notes are on the crystal's structure and ground state.", "The magnetic order is undecided, since the lowest states are too close to rank with confidence."]}, "run_times": {"this_property": ["The learned potential PET-OMat, first guess at the structure, which DFT may not use (18 atoms): 15 s on 4 vCPUs (AMD EPYC).", "The learned potential PET-OMat, screening and relaxations of candidate slabs, 3 runs (at most 96 atoms): from 38 s (1 face) to 3.8 min (9 faces) on 16 vCPUs (AMD EPYC), summing to 6.1 min.", "r²SCAN relaxation in a fixed cell, 5 runs (spin-polarised, cell with vacuum): from 2.3 min (36 atoms, 25 k-points, 4 steps) to 9.7 min (72 atoms, 15 k-points, 5 steps) on 16 vCPUs (AMD EPYC), summing to 23 min.", "r²SCAN single point, 5 runs (spin-polarised, cell with vacuum): from 2.1 min (36 atoms, 64 k-points) to 11 min (72 atoms, 32 k-points) on 16 vCPUs, summing to 28 min.", "r²SCAN single point (36 atoms, 352 k-points, spin-polarised): 7.0 min on 32 vCPUs (Intel Xeon).", "r²SCAN single point (18 atoms, 637 k-points, spin-polarised): 3.5 min on 16 vCPUs (AMD EPYC).", "r²SCAN single point (18 atoms, 720 k-points, spin-polarised): 18 s on one H100 GPU.", "r²SCAN single point (18 atoms, 704 k-points, spin-polarised): 1.8 h on 16 vCPUs (AMD EPYC).", "Together these used 48 vCPU-hours and 18 s of an H100.", "These runs were for 5 cuts of its faces together."]}}